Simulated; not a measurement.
{"formula": "NaPtI4", "space_group": "C2/m", "property": "magnetic ground state among collinear orders", "method": {"name": "r²SCAN+rVV10", "program": "dft", "known_error": "On insulators without a U in our tests, it told rightly whether a magnet has a net moment or is an antiferromagnet in 124 of 135, missed measured ordered moments by 0.4 μB on average, and gave an order to 9 of 22 that really have none. Its competing phases and elements may have used any of our builds. Put on one zero, their energies agreed within 0.13 meV per atom in nine of ten, but about one magnetic run in fifty ended in another state."}, "notes": ["The moments are spins alone, and a site's is that within a sphere whose radius is about 0.4 of its atom's shortest bond.", "A label such as I1 counts that element's sites, in the structure's order.", "The values with spin–orbit coupling rest on a further run, with no atom moved and the spins started along c. All the others leave it out.", "Without a U, the gap in r²SCAN+rVV10 of a compound with moments on an open d shell can be several times too narrow.", "The magnetic orders were compared without spin–orbit coupling, which is strong on Pt, and can change which is lowest."], "caution": "Some of these results are doubtful; see the notes after them.", "structure": {"cell": {"a": 13.13, "b": 4.189, "c": 7.609, "beta": 106.83}, "sites": [["Na", "2a", 0, 0, 0], ["Pt", "2d", 0, 0.5, 0.5], ["I", "4i", 0.1233, 0, 0.4208], ["I", "4i", 0.3712, 0, 0.1567]], "relaxed_in": "r²SCAN+rVV10", "starting_structure": "a calculated one from the Alexandria database"}, "values": {"magnetic_order": "antiferromagnetic", "kind_of_order_is_decided_in_this_method": true, "net_moment_μB_per_formula_unit": 0.0, "site_moments_μB": {"Pt": [0.4, -0.4], "I1": [0.15, -0.15]}, "with_spin_orbit": {"sizes_of_spin_moments_μB": {"Pt": 0.4, "I": {"from": 0.01, "to": 0.15}}}, "without_it_on_the_same_k_points": {"sizes_of_spin_moments_μB": {"Pt": 0.4, "I": {"from": 0.01, "to": 0.15}}}, "list_of_orders": [{"order": "the ground state's order (spins opposed in none of the Pt–Pt pairs at 4.18 Å, all at 6.90 Å and none at 7.60 Å)", "energy_meV_per_magnetic_atom": -11.5}, {"order": "spins opposed in none of the Pt–Pt pairs at 4.18 Å, all at 6.90 Å and half at 7.60 Å", "energy_meV_per_magnetic_atom": -11.4}, {"order": "spins opposed in none of the Pt–Pt pairs at 4.18 Å, all at 6.90 Å and all at 7.60 Å", "energy_meV_per_magnetic_atom": -10.5}, {"order": "spins opposed in none of the Pt–Pt pairs at 4.18 Å, none at 6.90 Å and all at 7.60 Å", "energy_meV_per_magnetic_atom": -0.2}, {"order": "parallel spins", "energy_meV_per_magnetic_atom": 0}, {"order": "spins opposed in all of the Pt–Pt pairs at 4.18 Å, half at 6.90 Å and all at 7.60 Å", "energy_meV_per_magnetic_atom": 11.5}]}, "ground_state": {"method": "r²SCAN+rVV10", "program": "dft", "energy_above_hull_meV_per_atom": 85}, "notes_on_the_results": {"notes": ["By their coarse meshes of k-points, the list's energies can be several meV off.", "Spins are parallel out to 4.19 Å, and opposed in all of the Pt–Pt pairs at 6.89 Å and in none at 7.61 Å. The spins form alternating (100) layers, 6.3 Å apart.", "This is the lowest state found from 12 collinear starts. The list's distances and energies, per Pt, are from rougher runs with fewer k-points, on the structure relaxed from parallel spins. With the two compared states relaxed and with the full k-points, this state lies 13.4 meV per Pt below parallel spins. The list leaves out further states, from +12.8 up."]}}